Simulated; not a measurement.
{"material": "monolayer MoTe₂ on MoSi₂(110)", "family": "contacts to monolayer semiconductors", "design": {"channel": "MoTe2", "contact": "MoSi2", "face": null}, "system": "monolayer MoTe₂ on MoSi₂(110)", "channel": "MoTe₂", "contact": "MoSi₂", "contact_structure": "C11b", "contact_face": "(110)", "method": "One unstrained sheet on a slab of the contact, relaxed in r²SCAN+rVV10 by our DFT code, with 0.1 eV of Gaussian smearing, from a structure that the learned potential PET-MAD had chosen and relaxed. The Fermi level and the electrostatic potential are from r²SCAN+rVV10 single points in our DFT code. The work of separation is from r²SCAN+rVV10 single points on the whole and its two parts, in our DFT code. The free sheet's HSE06 band edges, from our DFT code, with corrections for spin–orbit coupling and the k-mesh from r²SCAN+rVV10 in VASP 6.6.1 (our patched build), are placed by the electrostatic potential at the sheet's innermost atoms. The values are the cells' weighted mean. The sheet can shift the work function even of this contact's underside, so that is taken from a single point on each bare slab, with the contact's atoms left in place, in r²SCAN+rVV10 in our DFT code. The change in the vacuum level is counted from that bare underside too, so it includes any change that the sheet makes by moving the contact's top atoms.", "check_against_measurements": {"summary": "Against published spectra of 18 monolayers on clean conductors (such as those of Bruix et al.), hole barriers were 0.20 eV off (root mean square, and 0.64 at worst), and the change from one channel to another 0.13 eV off, while three monolayer transistors' electron barriers (Xing et al. and Liu et al.) were 0.16 to 0.63 eV under the calculated ones. The change from one contact to another is much less sure: in those spectra it was 0.23 eV off, no better than predicting no change (0.20), and in devices, mostly of thicker flakes that were calculated as one sheet, it was 0.34 eV off against 0.42, a gain that rests on one laboratory's series, with only 5 of 14 large calculated changes measured at half their size or more. One more measured contact gave no result, as its relaxation didn't settle. A later comparison, with one spectrum each of MoSSe, WSSe, PtTe₂, phosphorene, arsenene and PbI₂ (such as that of Sakano et al.), was worse: their hole barriers were 0.38 eV off (0.73 for phosphorene), and a change of channel 0.41 eV, against 0.73 for predicting none. Beyond those, only the dichalcogenides of Mo and W, PtSe₂, InSe and GaSe were compared. The other properties, the metallic compounds and most of the other contacts weren't.", "properties": {"electron barrier": {"bar": "missed, with an error of 0.23 eV in a change of contact in spectra, against 0.20 for predicting no change, though it met the bar in devices and, over all the spectra, for a change of channel", "least_change_taken_as_resolved": "0.45 eV"}, "hole barrier": {"bar": "missed, with an error of 0.23 eV in a change of contact in spectra, against 0.20 for predicting no change, though it met the bar in devices and, over all the spectra, for a change of channel", "least_change_taken_as_resolved": "0.45 eV"}}, "failed": {"a barrier's change between two contacts, against spectra": "an error in a change of 0.23 eV, against a bar of 0.40 and 0.20 for predicting no change, though it beat that against devices"}}, "limits": "This is an ideal, clean and static contact to an undoped sheet, unlike a metal that is evaporated straight onto one. The free sheet's edges are moved rigidly, which leaves out the contact's screening of the gap and the mixing of their states. Barriers read from transistors can be far lower. Only pure Fe, Co and Ni have spin, and no charge density wave is looked for, though a contact's free top layer can relax into one. A thin slab's work function and the change in its vacuum level swing with its thickness, and the sheet can settle differently on each slab. Here the two slabs' changes are 0.03 eV apart (0.8% of the work function).", "caution": "Some of these results are doubtful; see the notes after them.", "definitions": "The electron barrier is the sheet's conduction edge less the Fermi level, and the hole barrier the Fermi level less its valence edge. The spacing is between the two facing planes of atoms. The work of separation parts the two without letting either relax.", "free_sheet": {"structure": "2H", "lattice_A": [3.539, 3.539], "ionisation_energy_eV": 5.079, "electron_affinity_eV": 3.703}, "values": {"electron_barrier_eV": 0.569, "hole_barrier_eV": 0.807, "work_function_of_slab_underside_eV": 4.268, "vacuum_level_change_on_adding_sheet_eV": -0.055, "rigid_work_of_separation_J_per_m2": 0.867, "spacing_between_outer_planes_A": 2.853}, "cells": [{"contact_thickness": "4 planes", "contact_strains": [0.0382, 0.0356], "area_A2": 75.92, "weight": 0.5, "values": {"electron_barrier_eV": 0.573, "hole_barrier_eV": 0.803, "work_function_of_slab_underside_eV": 4.289, "vacuum_level_change_on_adding_sheet_eV": -0.071, "rigid_work_of_separation_J_per_m2": 0.853, "spacing_between_outer_planes_A": 2.855}, "largest_force_eV_per_A": 0.026, "structure_from_learned_potential": {"cell_A": [[-1.769, 9.194, 0.0], [-7.078, -6.129, 0.0], [0.0, 0.0, 27.179]], "symbols": ["Mo", "Te", "Te", "Mo", "Te", "Te", "Mo", "Te", "Te", "Mo", "Te", "Te", "Mo", "Te", "Te", "Mo", "Te", "Te", "Mo", "Te", "Te", "Mo", "Mo", "Mo", "Mo", "Si", "Si", "Si", "Si", "Si", "Si", "Si", "Si", "Mo", "Mo", "Mo", "Mo", "Si", "Si", "Si", "Si", "Si", "Si", "Si", "Si", "Mo", "Mo", "Mo", "Mo", "Si", "Si", "Si", "Si", "Si", "Si", "Si", "Si", "Mo", "Mo", "Mo", "Mo", "Si", "Si", "Si", "Si", "Si", "Si", "Si", "Si"], "positions_A": [[-7.046, 3.039, 18.314], [-7.098, 5.073, 20.167], [-7.064, 5.151, 16.626], [-8.866, 6.168, 18.39], [-8.885, 8.211, 20.146], [-8.948, 8.131, 16.457], [-5.32, 6.139, 18.444], [-5.35, 8.211, 20.17], [-5.303, 8.148, 16.631], [-7.145, 9.183, 18.318], [-7.104, 11.203, 20.144], [-6.998, 11.191, 16.468], [-1.766, 6.19, 18.314], [-1.733, 8.183, 20.142], [-1.775, 8.283, 16.46], [-3.519, 9.194, 18.391], [-3.544, 11.24, 20.179], [-3.549, 11.242, 16.644], [-5.336, 12.244, 18.395], [-5.276, 14.321, 20.17], [-5.36, 14.307, 16.631], [-0.844, 4.62, 13.63], [-4.468, 1.56, 13.624], [0.002, -0.059, 13.63], [-3.539, -3.062, 13.554], [-2.706, 6.619, 13.596], [-6.221, 3.614, 13.606], [-1.8, 2.067, 13.66], [-5.268, -0.978, 13.591], [-2.632, -0.52, 13.615], [-6.212, -3.607, 13.597], [-3.497, 4.072, 13.634], [-7.06, 1.01, 13.595], [-6.193, 0.0, 11.421], [-2.654, 3.065, 11.421], [-7.078, 4.597, 11.421], [-1.769, -1.532, 11.421], [-7.972, 2.055, 11.451], [-4.434, 5.12, 11.451], [-7.088, -2.542, 11.451], [-3.549, 0.522, 11.451], [-0.875, 1.01, 11.451], [-4.413, -2.055, 11.451], [-1.759, 5.607, 11.451], [-5.298, 2.542, 11.451], [-4.424, 1.532, 9.232], [-0.885, 4.597, 9.232], [-3.539, -3.065, 9.232], [0.0, 0.0, 9.232], [-6.203, 3.587, 9.185], [-2.664, 6.652, 9.185], [-5.318, -1.01, 9.185], [-1.78, 2.055, 9.185], [-6.183, -3.587, 9.185], [-2.644, -0.522, 9.185], [-7.068, 1.01, 9.185], [-3.529, 4.075, 9.185], [-2.654, 3.065, 7.076], [-6.193, 0.0, 7.076], [-1.769, -1.532, 7.076], [-5.308, -4.597, 7.076], [-4.434, 5.12, 7.0], [-7.972, 2.055, 7.0], [-3.549, 0.522, 7.0], [-7.088, -2.542, 7.0], [-4.413, -2.055, 7.0], [-0.875, 1.01, 7.0], [-5.298, 2.542, 7.0], [-1.759, 5.607, 7.0]]}, "structure_after_dft": {"cell_A": [[-1.769, 9.194, 0.0], [-7.078, -6.129, 0.0], [0.0, 0.0, 27.179]], "symbols": ["Mo", "Te", "Te", "Mo", "Te", "Te", "Mo", "Te", "Te", "Mo", "Te", "Te", "Mo", "Te", "Te", "Mo", "Te", "Te", "Mo", "Te", "Te", "Mo", "Mo", "Mo", "Mo", "Si", "Si", "Si", "Si", "Si", "Si", "Si", "Si", "Mo", "Mo", "Mo", "Mo", "Si", "Si", "Si", "Si", "Si", "Si", "Si", "Si", "Mo", "Mo", "Mo", "Mo", "Si", "Si", "Si", "Si", "Si", "Si", "Si", "Si", "Mo", "Mo", "Mo", "Mo", "Si", "Si", "Si", "Si", "Si", "Si", "Si", "Si"], "positions_A": [[-7.058, 3.101, 18.253], [-7.106, 5.112, 20.125], [-7.064, 5.198, 16.568], [-8.867, 6.188, 18.337], [-8.901, 8.243, 20.08], [-8.97, 8.162, 16.415], [-5.335, 6.18, 18.392], [-5.364, 8.25, 20.125], [-5.319, 8.19, 16.58], [-7.145, 9.222, 18.266], [-7.109, 11.25, 20.078], [-6.994, 11.211, 16.42], [-1.787, 6.21, 18.246], [-1.742, 8.219, 20.072], [-1.774, 8.334, 16.42], [-3.538, 9.223, 18.334], [-3.557, 11.275, 20.128], [-3.543, 11.266, 16.605], [-5.336, 12.279, 18.324], [-5.287, 14.354, 20.107], [-5.383, 14.346, 16.563], [-0.836, 4.629, 13.653], [-4.486, 1.552, 13.648], [0.001, -0.063, 13.657], [-3.522, -3.047, 13.575], [-2.708, 6.602, 13.63], [-6.221, 3.616, 13.643], [-1.826, 2.076, 13.785], [-5.26, -0.98, 13.624], [-2.637, -0.528, 13.666], [-6.232, -3.638, 13.674], [-3.472, 4.068, 13.705], [-7.069, 1.018, 13.608], [-6.193, 0.0, 11.44], [-2.654, 3.065, 11.44], [-7.078, 4.597, 11.44], [-1.769, -1.532, 11.44], [-7.972, 2.055, 11.482], [-4.434, 5.12, 11.482], [-7.088, -2.542, 11.482], [-3.549, 0.522, 11.482], [-0.875, 1.01, 11.482], [-4.413, -2.055, 11.482], [-1.759, 5.607, 11.482], [-5.298, 2.542, 11.482], [-4.424, 1.532, 9.242], [-0.885, 4.597, 9.242], [-3.539, -3.065, 9.242], [0.0, 0.0, 9.242], [-6.203, 3.587, 9.21], [-2.664, 6.652, 9.21], [-5.318, -1.01, 9.21], [-1.78, 2.055, 9.21], [-6.183, -3.587, 9.21], [-2.644, -0.522, 9.21], [-7.068, 1.01, 9.21], [-3.529, 4.075, 9.21], [-2.654, 3.065, 7.092], [-6.193, 0.0, 7.092], [-1.769, -1.532, 7.092], [-5.308, -4.597, 7.092], [-4.434, 5.12, 7.023], [-7.972, 2.055, 7.023], [-3.549, 0.522, 7.023], [-7.088, -2.542, 7.023], [-4.413, -2.055, 7.023], [-0.875, 1.01, 7.023], [-5.298, 2.542, 7.023], [-1.759, 5.607, 7.023]]}}, {"contact_thickness": "5 planes", "contact_strains": [0.0382, 0.0356], "area_A2": 75.92, "weight": 0.5, "values": {"electron_barrier_eV": 0.564, "hole_barrier_eV": 0.812, "work_function_of_slab_underside_eV": 4.246, "vacuum_level_change_on_adding_sheet_eV": -0.038, "rigid_work_of_separation_J_per_m2": 0.881, "spacing_between_outer_planes_A": 2.851}, "largest_force_eV_per_A": 0.018, "structure_from_learned_potential": {"cell_A": [[-1.769, 9.194, 0.0], [-7.078, -6.129, 0.0], [0.0, 0.0, 29.422]], "symbols": ["Mo", "Te", "Te", "Mo", "Te", "Te", "Mo", "Te", "Te", "Mo", "Te", "Te", "Mo", "Te", "Te", "Mo", "Te", "Te", "Mo", "Te", "Te", "Mo", "Mo", "Mo", "Mo", "Si", "Si", "Si", "Si", "Si", "Si", "Si", "Si", "Mo", "Mo", "Mo", "Mo", "Si", "Si", "Si", "Si", "Si", "Si", "Si", "Si", "Mo", "Mo", "Mo", "Mo", "Si", "Si", "Si", "Si", "Si", "Si", "Si", "Si", "Mo", "Mo", "Mo", "Mo", "Si", "Si", "Si", "Si", "Si", "Si", "Si", "Si", "Mo", "Mo", "Mo", "Mo", "Si", "Si", "Si", "Si", "Si", "Si", "Si", "Si"], "positions_A": [[-6.258, 4.59, 20.561], [-6.218, 6.61, 22.387], [-6.112, 6.597, 18.71], [-7.93, 7.639, 20.556], [-7.98, 9.673, 22.41], [-7.947, 9.752, 18.87], [-4.449, 7.65, 20.638], [-4.39, 9.728, 22.411], [-4.474, 9.713, 18.874], [-6.203, 10.741, 20.686], [-6.232, 12.812, 22.413], [-6.187, 12.75, 18.874], [-0.902, 7.704, 20.633], [-0.921, 9.747, 22.389], [-0.983, 9.667, 18.7], [-2.649, 10.79, 20.556], [-2.616, 12.783, 22.384], [-2.658, 12.884, 18.702], [-4.402, 13.795, 20.633], [-4.427, 15.84, 22.422], [-4.432, 15.843, 18.886], [-0.882, 4.539, 15.866], [-4.424, 1.535, 15.788], [0.04, 0.022, 15.865], [-3.583, -3.037, 15.86], [-2.684, 6.664, 15.907], [-6.152, 3.618, 15.836], [-1.82, 2.021, 15.842], [-5.336, -0.982, 15.853], [-2.614, -0.524, 15.881], [-6.175, -3.586, 15.841], [-3.518, 4.076, 15.863], [-7.095, 0.992, 15.843], [-6.193, 0.0, 13.659], [-2.654, 3.065, 13.659], [-7.078, 4.597, 13.659], [-1.769, -1.532, 13.659], [-7.972, 2.055, 13.686], [-4.434, 5.12, 13.686], [-7.088, -2.542, 13.686], [-3.549, 0.522, 13.686], [-0.875, 1.01, 13.686], [-4.413, -2.055, 13.686], [-1.759, 5.607, 13.686], [-5.298, 2.542, 13.686], [-4.424, 1.532, 11.446], [-0.885, 4.597, 11.446], [-3.539, -3.065, 11.446], [0.0, 0.0, 11.446], [-6.203, 3.587, 11.438], [-2.664, 6.652, 11.438], [-5.318, -1.01, 11.438], [-1.78, 2.055, 11.438], [-6.183, -3.587, 11.438], [-2.644, -0.522, 11.438], [-7.068, 1.01, 11.438], [-3.529, 4.075, 11.438], [-2.654, 3.065, 9.236], [-6.193, 0.0, 9.236], [-1.769, -1.532, 9.236], [-5.308, -4.597, 9.236], [-4.434, 5.12, 9.194], [-7.972, 2.055, 9.194], [-3.549, 0.522, 9.194], [-7.088, -2.542, 9.194], [-4.413, -2.055, 9.194], [-0.875, 1.01, 9.194], [-5.298, 2.542, 9.194], [-1.759, 5.607, 9.194], [-0.885, 4.597, 7.083], [-4.424, 1.532, 7.083], [0.0, 0.0, 7.083], [-3.539, -3.065, 7.083], [-2.664, 6.652, 7.0], [-6.203, 3.587, 7.0], [-1.78, 2.055, 7.0], [-5.318, -1.01, 7.0], [-2.644, -0.522, 7.0], [-6.183, -3.587, 7.0], [-3.529, 4.075, 7.0], [-7.068, 1.01, 7.0]]}, "structure_after_dft": {"cell_A": [[-1.769, 9.194, 0.0], [-7.078, -6.129, 0.0], [0.0, 0.0, 29.422]], "symbols": ["Mo", "Te", "Te", "Mo", "Te", "Te", "Mo", "Te", "Te", "Mo", "Te", "Te", "Mo", "Te", "Te", "Mo", "Te", "Te", "Mo", "Te", "Te", "Mo", "Mo", "Mo", "Mo", "Si", "Si", "Si", "Si", "Si", "Si", "Si", "Si", "Mo", "Mo", "Mo", "Mo", "Si", "Si", "Si", "Si", "Si", "Si", "Si", "Si", "Mo", "Mo", "Mo", "Mo", "Si", "Si", "Si", "Si", "Si", "Si", "Si", "Si", "Mo", "Mo", "Mo", "Mo", "Si", "Si", "Si", "Si", "Si", "Si", "Si", "Si", "Mo", "Mo", "Mo", "Mo", "Si", "Si", "Si", "Si", "Si", "Si", "Si", "Si"], "positions_A": [[-6.262, 4.628, 20.495], [-6.225, 6.655, 22.308], [-6.108, 6.614, 18.649], [-7.944, 7.703, 20.484], [-7.993, 9.711, 22.359], [-7.952, 9.801, 18.805], [-4.453, 7.688, 20.556], [-4.403, 9.762, 22.339], [-4.505, 9.754, 18.793], [-6.222, 10.78, 20.627], [-6.251, 12.851, 22.357], [-6.204, 12.787, 18.813], [-0.907, 7.723, 20.571], [-0.943, 9.78, 22.31], [-1.014, 9.694, 18.646], [-2.677, 10.81, 20.475], [-2.629, 12.82, 22.301], [-2.66, 12.94, 18.65], [-4.426, 13.825, 20.566], [-4.445, 15.876, 22.36], [-4.431, 15.868, 18.838], [-0.884, 4.533, 15.892], [-4.41, 1.548, 15.807], [0.052, 0.036, 15.887], [-3.601, -3.042, 15.881], [-2.709, 6.675, 16.026], [-6.143, 3.616, 15.858], [-1.826, 2.008, 15.865], [-5.334, -0.977, 15.878], [-2.584, -0.53, 15.942], [-6.184, -3.579, 15.842], [-3.521, 4.069, 15.905], [-7.108, 0.959, 15.91], [-6.193, 0.0, 13.677], [-2.654, 3.065, 13.677], [-7.078, 4.597, 13.677], [-1.769, -1.532, 13.677], [-7.972, 2.055, 13.715], [-4.434, 5.12, 13.715], [-7.088, -2.542, 13.715], [-3.549, 0.522, 13.715], [-0.875, 1.01, 13.715], [-4.413, -2.055, 13.715], [-1.759, 5.607, 13.715], [-5.298, 2.542, 13.715], [-4.424, 1.532, 11.462], [-0.885, 4.597, 11.462], [-3.539, -3.065, 11.462], [0.0, 0.0, 11.462], [-6.203, 3.587, 11.465], [-2.664, 6.652, 11.465], [-5.318, -1.01, 11.465], [-1.78, 2.055, 11.465], [-6.183, -3.587, 11.465], [-2.644, -0.522, 11.465], [-7.068, 1.01, 11.465], [-3.529, 4.075, 11.465], [-2.654, 3.065, 9.243], [-6.193, 0.0, 9.243], [-1.769, -1.532, 9.243], [-5.308, -4.597, 9.243], [-4.434, 5.12, 9.216], [-7.972, 2.055, 9.216], [-3.549, 0.522, 9.216], [-7.088, -2.542, 9.216], [-4.413, -2.055, 9.216], [-0.875, 1.01, 9.216], [-5.298, 2.542, 9.216], [-1.759, 5.607, 9.216], [-0.885, 4.597, 7.104], [-4.424, 1.532, 7.104], [0.0, 0.0, 7.104], [-3.539, -3.065, 7.104], [-2.664, 6.652, 7.022], [-6.203, 3.587, 7.022], [-1.78, 2.055, 7.022], [-5.318, -1.01, 7.022], [-2.644, -0.522, 7.022], [-6.183, -3.587, 7.022], [-3.529, 4.075, 7.022], [-7.068, 1.01, 7.022]]}}], "notes_on_the_results": {"notes": ["some of the sheet's atoms lie about a bond's length from the contact's, so mixed states may lie in its gap"]}, "run_times": ["starting structure from the learned potential PET-MAD, 2 runs (69 to 81 atoms): 49 to 53 s each on 16 vCPUs (AMD EPYC).", "r²SCAN+rVV10 relaxation in our DFT code, 2 runs (69 to 81 atoms): 385 to 558 s each on 16 vCPUs (Intel Xeon).", "r²SCAN+rVV10 single point in our DFT code, 2 runs (69 to 81 atoms): 82 to 102 s each on 60 vCPUs (AMD EPYC).", "r²SCAN+rVV10 single points on the whole and its two parts in our DFT code, 2 runs (69 to 81 atoms): 117 to 224 s each on 16 vCPUs (Intel Xeon).", "single point in r²SCAN+rVV10, in our DFT code, 2 runs (48 to 60 atoms): 36 to 155 s each on 16 vCPUs (AMD EPYC, Intel Xeon)."]}